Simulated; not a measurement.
{"formula": "LuCo4B4", "space_group": "P4_2/nmc", "property": "altermagnetism and spin splitting", "method": {"name": "r²SCAN", "program": "dft", "known_error": "Its classing of a given order agreed with a second analysis for all 137 antiferromagnets in our tests, so it is as sure as the calculated order and structure."}, "notes": ["The remaining notes are on the crystal's structure and ground state.", "r²SCAN can give a metal moments that are too large, or that the real one lacks, and can choose the wrong order."], "caution": "The crystal's structure or ground state is in some doubt; see the notes after the results.", "structure": {"origin_choice": 2, "cell": {"a": 4.963, "c": 6.867}, "sites": [["Lu", "2a", 0.75, 0.25, 0.75], ["Co", "8g", 0.25, 0.504, 0.6147], ["B", "8g", 0.25, 0.0739, 0.9098]], "relaxed_in": "r²SCAN", "starting_structure": "a calculated one from the Materials Project"}, "values": {"is_altermagnet": false, "largest_spin_moment_within_a_sphere_μB": 0.61, "best_other_order_less_best_altermagnet_meV_per_magnetic_atom": -28}, "ground_state": {"method": "r²SCAN", "program": "dft", "energy_above_hull_meV_per_atom": 0, "magnetic_order": "antiferromagnetic"}, "notes_on_the_results": {"notes": ["In the calculated order, spins are parallel out to 2.44 Å, and opposed in all of the Co–Co pairs at 2.52 Å and in none at 2.54 Å. The real crystal's pattern can be another.", "It isn't an altermagnet, since a translation takes one spin's atoms to the other's, which makes the two spins' bands the same at every k-point. Of the orders that were searched, the best altermagnet lies 28 meV per Co higher. That compares the best order of each sort on the structure and k-points of the search's rougher runs, and so leaves out what each gains by relaxing.", "The remaining notes are on the crystal's structure and ground state.", "In its magnetic order, a distortion shifts atoms by up to 0.02 Å, which is averaged out in the structure that is given."]}}